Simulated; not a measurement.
{"material": "A free film of tetragonal (P4₂/nmc) Hf0.5Zr0.5O2 with (110) faces, 6 layers of cations thick, at -3% biaxial strain, bare", "series": ["A free film of tetragonal (P4₂/nmc) Hf0.5Zr0.5O2 with (110) faces, 6 layers of cations thick, bare. What changes is the strain.", "A free film of a compound in the phase tetragonal (P4₂/nmc) with (110) faces, 6 layers of cations thick, at -3% biaxial strain, bare. What changes is the compound.", "A free film of Hf0.5Zr0.5O2 with faces that come from the fluorite cube's {100}, 6 layers of cations thick, at -3% biaxial strain, bare. What changes is the phase and its face."], "method": "Plane-wave PAW DFT in VASP 6.6.1, with static nuclei and a 600 eV cutoff, on a neutral periodic film of Hf6Zr6O24 with 14 Å of vacuum and a dipole correction. It was cut from the crystal's r²SCAN+rVV10 structure (indexed on a cell of 3.580, 3.580 and 5.181 Å at 90.0°, 90.0° and 90.0°), with a face of 4.911 × 5.025 Å at 90.0°. Hf and Zr fill alternate planes, which cross the film. Energies are on a 2×2 k-mesh that is shifted off Γ. Levels are on a 2×2 one with Γ, which can miss a band's edge, and so are HSE06's energies, as differences from r²SCAN+rVV10's. One-shot HSE06 is HSE06's energy and levels on r²SCAN+rVV10's orbitals, without self-consistency. There is no vibrational energy, substrate or electrode. The learned potential PET-MAD, with an electrostatic term of ours, relaxed 168 arrangements of a face on 1 cut between the layers of cations, with the inside held, and then 23 whole films. It also relaxed 24 starts made from the forms that like films take at another thickness or strain, in a smaller cell or in a like compound, or from its own with Hf and Zr exchanged. With steps from PET-MAD, r²SCAN+rVV10 relaxed 4 structures, and this is the lowest that keeps the phase. The others ended -1.47, -1.55 and -1.70 eV from it. No larger cell was searched, and no other phase unless this film or a like one fell into it. Every atom was free, with no symmetry. The other functionals' values are single points on that structure and on its crystal's. By our own marks, a film keeps its phase if at most a twentieth of its middle layers' bonds break, as few are new, and as vectors they lie within 0.3 Å of the crystal's on average, and keep 40% of the differences between their lengths. A bond that moves by over 1.2 Å counts as broken.", "known_errors": ["r²SCAN+rVV10's bare surface energies, as means over Wulff shapes, against 17 measured on oxides, nearly all by calorimetry on powders: 28% off on average (our mark is 25%), and 7 are too large in size; the changes between them are 79% off (mark 50%), and 37 of 49 go the right way. This missed our marks. The measurements disagree too: monoclinic ZrO2 has 3.45 J/m² by its heat of solution (Radha et al., 2009), and 1.93 by that of adsorbing water (Drazin and Castro, 2015).", "r²SCAN+rVV10's shifts of the outer atoms, against 18 from diffraction on TiO2, Al2O3, MgO and ZnO: 64% off on average (our mark is 40%), and 12 are too large in size; 16 of 18 have the right sign. This missed our marks.", "The crystals' ionisation energies in HSE06, one-shot or self-consistent, against 9 from photoemission on oxides and GaN: 7% off on average (our mark is 10%), and 3 are too large in size; the changes between them are 71% off (mark 50%), and 24 of 27 go the right way. This missed our marks.", "A search with twice the effort, from another seed, found a lower form, by over 0.02 J/m², in 0 of 40 bare films that keep their phase. The largest gain was 0.00 J/m², or 0% of their mean surface energy.", "The records give the forms so found, but a film with no such start may have missed as much.", "In PBEsol, Quantum ESPRESSO's energies for each area differ from VASP's by 1.1% on average, in 82 of our bare films.", "On average over the 306 of our bare Hf0.5Zr0.5O2 films that had both, one-shot HSE06 differs from self-consistent HSE06 by 0.2% in the energy for each area, +0.05 eV (+0.6%) in the ionisation energy and +0.13 eV (+2.4%) in the gap."], "doubts": ["Some of these results are doubtful; see the notes after them."], "thickness_at_the_crystal's_density_nm": 1.54, "r²SCAN+rVV10_phase": "Of the 48 bonds that its middle has as cut, it has broken 0, and it has made 0 new. As vectors they lie 0.13 Å from the crystal's, and have 85% of the differences between their lengths. The coordination there is 7.1. So it keeps its phase. It is only metastable, as another film that was found lies 1.70 eV a cell (142 meV per cation) lower in r²SCAN+rVV10, at the same lattice. Of the 48 bonds that that one's middle has as cut, it has broken 6, and it has made 0 new. As vectors they lie 0.64 Å from the crystal's, and have -44% of the differences between their lengths. The coordination there is 6.6. So it has left its phase, as it was cut. Of the compound's crystals that we calculated, each turned and strained to fit, the nearest to its middle is polar orthorhombic (Pca2₁), with the atoms a root-mean-square 0.05 Å off, and the next is non-polar orthorhombic (Pbcn), at 0.37 Å.", "energies": {"about": "The film's energy over that of its crystal under the same strain, for the area of its two faces, so it's their mean.", "surface_energy_J_per_m2": {"r²SCAN+rVV10": 1.98, "r²SCAN": 1.683, "PBEsol": 1.656, "LDA": 2.027, "one-shot HSE06": 1.582, "HSE06": 1.581, "spread_as_percent_of_the_main_value": 23}, "the_compound's_usual_phase": "monoclinic (P2₁/c)", "the_film's_energy_over_that_phase's_crystal_meV_per_cation": {"r²SCAN+rVV10": 697.2, "r²SCAN": 656.8, "PBEsol": 609.6, "LDA": 629.8, "one-shot HSE06": 622.0, "HSE06": 620.0}, "its_own_crystal's_part_of_that_meV_per_cation": {"r²SCAN+rVV10": 188.8, "r²SCAN": 224.7, "PBEsol": 184.4, "LDA": 109.5, "one-shot HSE06": 215.9, "HSE06": 214.3}}, "r²SCAN+rVV10_stress": {"about": "The film's stress beyond its crystal's, as the mean of its two faces. It's positive where a face would shrink, and x is along the cell's first axis.", "surface_stress_N_per_m": {"xx": 5.56, "yy": 6.53, "xy": 0.04}, "the_crystal's_own_GPa": {"xx": -18.27, "yy": -14.17, "xy": 0.0}}, "levels_eV": {"the_top's_vacuum_over_the_bottom's": {"r²SCAN+rVV10": 0.0, "r²SCAN": 0.0, "PBEsol": 0.0, "LDA": 0.0, "HSE06": 0.01}, "about_the_edges": "Against the vacuum beside each face. The film's own edges are its last filled and first empty levels, wherever in the film they lie. The crystal's edges are those of the bulk, placed by the mean potential at the middle layers' cations, so they leave out surface states and confinement.", "the_film's_own_edges": {"r²SCAN+rVV10": {"top": {"ionisation_energy": 7.85, "electron_affinity": 3.74}, "bottom": {"ionisation_energy": 7.85, "electron_affinity": 3.73}, "gap": 4.11}, "one-shot HSE06": {"top": {"ionisation_energy": 8.63, "electron_affinity": 3.27}, "bottom": {"ionisation_energy": 8.63, "electron_affinity": 3.27}, "gap": 5.36}, "HSE06": {"top": {"ionisation_energy": 8.6, "electron_affinity": 3.35}, "bottom": {"ionisation_energy": 8.59, "electron_affinity": 3.34}, "gap": 5.25}}, "the_crystal's_edges": {"r²SCAN+rVV10": {"top": {"ionisation_energy": 8.29, "electron_affinity": 3.75}, "bottom": {"ionisation_energy": 8.29, "electron_affinity": 3.75}, "gap": 4.54}, "one-shot HSE06": {"top": {"ionisation_energy": 9.01, "electron_affinity": 3.26}, "bottom": {"ionisation_energy": 9.0, "electron_affinity": 3.26}, "gap": 5.75}, "HSE06": {"top": {"ionisation_energy": 9.05, "electron_affinity": 3.38}, "bottom": {"ionisation_energy": 9.04, "electron_affinity": 3.37}, "gap": 5.67}}}, "r²SCAN+rVV10_structure": {"about": "Coordinations are Hoppe's effective ones, with their weighted bond lengths. An anion's charge is Bader's, with its hydrogens'. A face's anions are those down to 1.2 Å under its outer layer of cations.", "space_group_within_0.05_A": "P222_1", "its_cut_leaves_two_like_faces": true, "the_crystal": {"coordination": 7.3, "bond_A": 2.144, "bader_charge_e": 2.68, "anions": ["8 O on 4 cations at 2.18 Å, -1.34 e"]}, "layers_of_cations_from_the_top": {"coordination": [4.9, 6.6, 7.1, 7.1, 6.7, 4.9], "bond_A": [2.052, 2.131, 2.144, 2.144, 2.131, 2.052], "bader_charge_e": [2.59, 2.67, 2.68, 2.67, 2.67, 2.59]}, "spacings_between_them_A": [2.643, 2.589, 2.576, 2.59, 2.643], "their_changes_from_the_crystal's_percent": [3.1, 1.1, 0.5, 1.1, 3.1], "each_face's_anions_and_any_foreign_ones_inside": {"top": ["2 O on 2 cations at 2.01 Å, -1.26 e", "2 O on 4 cations at 2.21 Å, -1.33 e"], "bottom": ["2 O on 2 cations at 2.01 Å, -1.26 e", "2 O on 4 cations at 2.21 Å, -1.33 e"]}, "cell_A": [[4.911, 0.0, 0.0], [0.0, 5.025, 0.0], [0.0, 0.0, 29.0]], "fractional_positions": {"O": "0.7462 0.7439 0.7587; 0.2526 0.2560 0.7587; 0.7507 0.2372 0.6903; 0.2481 0.7627 0.6903; 0.7411 0.7322 0.6694; 0.2577 0.2677 0.6694; 0.7406 0.2787 0.5949; 0.2582 0.7214 0.5949; 0.7491 0.7809 0.5839; 0.2498 0.2192 0.5839; 0.2495 0.7816 0.5000; 0.7493 0.2186 0.5000; 0.7495 0.7051 0.5000; 0.2493 0.2951 0.5000; 0.7495 0.7810 0.4161; 0.2490 0.2191 0.4161; 0.7582 0.2789 0.4052; 0.2403 0.7213 0.4052; 0.2407 0.2679 0.3306; 0.7574 0.7326 0.3306; 0.7477 0.2376 0.3097; 0.2505 0.7629 0.3097; 0.7522 0.7442 0.2413; 0.2459 0.2562 0.2413", "Zr": "0.9994 0.9999 0.7271; 0.4994 0.0000 0.6337; 0.9994 0.0000 0.5429; 0.4993 0.0001 0.4572; 0.9992 0.0001 0.3663; 0.4991 0.0003 0.2729", "Hf": "0.4994 0.4999 0.7225; 0.9994 0.5000 0.6337; 0.4994 0.5001 0.5460; 0.9993 0.5001 0.4540; 0.4992 0.5001 0.3663; 0.9991 0.5002 0.2775"}}, "notes_on_the_results": {"doubts": ["Any faces with which it leaves its phase are passed over, so its faces needn't be those that it has at other thicknesses.", "No barrier towards the lower film was calculated, so this one may only rest on a shoulder on the way there."]}, "run_times": ["a crystal's r²SCAN+rVV10 relaxation in VASP, with steps from PET-MAD, 5 runs (12 to 24 atoms): 246 to 776 s each on 16 vCPUs (AMD EPYC, Intel Xeon).", "a crystal's r²SCAN+rVV10 relaxation in VASP, with steps from PET-MAD (12 atoms): 869 s on 8 vCPUs (AMD EPYC).", "a search of the faces with the learned potential PET-MAD, 2 runs (36 atoms): 115 to 141 s each on 16 vCPUs (Intel Xeon).", "a film's r²SCAN+rVV10 relaxation in VASP, with steps from PET-MAD, 4 runs (36 atoms): 431 to 725 s each on 16 vCPUs (AMD EPYC, Intel Xeon).", "relaxations with the learned potential PET-MAD, 3 runs (36 atoms): 65 to 88 s each on 8 vCPUs (AMD EPYC).", "a film's single points in VASP, in r²SCAN+rVV10, r²SCAN, PBEsol and the LDA, with Bader's charges by critic2 (36 atoms): 535 s on 16 vCPUs (AMD EPYC).", "a film's one-shot HSE06 single point in VASP, after one in r²SCAN+rVV10 (36 atoms): 478 s on 16 vCPUs (AMD EPYC).", "a film's HSE06 single point in VASP, after one in r²SCAN+rVV10 (36 atoms): 1,864 s on 32 vCPUs (Intel Xeon).", "a crystal's single points in VASP, in r²SCAN+rVV10, r²SCAN, PBEsol and the LDA, with Bader's charges by critic2, 2 runs (12 atoms): 136 to 225 s each on 8 vCPUs (Intel Xeon).", "a crystal's one-shot HSE06 single point in VASP, after one in r²SCAN+rVV10, 4 runs (12 atoms): 97 to 210 s each on 8 vCPUs (AMD EPYC, Intel Xeon).", "a crystal's HSE06 single point in VASP, after one in r²SCAN+rVV10, 2 runs (12 atoms): 750 to 1,144 s each on 16 vCPUs (AMD EPYC).", "a crystal's single points in VASP, in r²SCAN+rVV10, r²SCAN, PBEsol and the LDA, with Bader's charges by critic2, 2 runs (12 atoms): 192 to 322 s each on 16 vCPUs (AMD EPYC).", "a crystal's HSE06 single point in VASP, after one in r²SCAN+rVV10, 2 runs (12 atoms): 929 to 1,123 s each on 32 vCPUs (AMD EPYC)."]}